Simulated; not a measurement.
{"formula": "Zn3P2", "space_group": "P4_2/nmc", "property": "sound speeds, the Debye temperature, and rough estimates of the thermal conductivity", "method": {"name": "Christoffel's equation for sound, starting from the crystal as relaxed in revTPSS", "program": "VASP 6.6.1", "in_general": "The elastic constants, from strained cells in the ground state's own method, give the speeds and the Debye temperature. Cahill's model gives the conductivity of a glass, and Slack's formula a rough one for the crystal, with no scattering calculated and the anharmonicity guessed from Poisson's ratio. In our test on 51 measured crystals, with r²SCAN's elastic constants, Slack's was typically off by a factor of 2.6, either way. The ground state's own program gives the stresses. Our own scripts fit the elastic constants to them, and apply the published formulas."}, "caution": "Some of these results are doubtful; see the notes after them.", "structure": {"origin_choice": 2, "cell": {"a": 8.007, "c": 11.255}, "sites": [["Zn", "8g", 0.25, 0.0245, 0.135], ["Zn", "8g", 0.25, 0.5022, 0.3912], ["Zn", "8g", 0.25, 0.5225, 0.8648], ["P", "4c", 0.75, 0.25, 0.0004], ["P", "4d", 0.25, 0.25, 0.4963], ["P", "8f", 0.0003, 0.9997, 0.25]], "relaxed_in": "revTPSS", "starting_structure": "a measured one from the Crystallography Open Database"}, "values": {"longitudinal_sound_speed_of_a_polycrystal_in_km/s": null, "shear_sound_speed_of_a_polycrystal_in_km/s": null, "Debye_mean_of_the_sound_speeds_in_km/s": null, "highest_sound_speed_in_any_direction_in_km/s": null, "lowest_sound_speed_in_any_direction_in_km/s": null, "acoustic_impedance_of_a_polycrystal_in_MRayl": null, "Debye_temperature_from_the_elastic_constants_in_K": null, "least_lattice_thermal_conductivity_at_300_K_by_Cahill's_model_in_W/(m_K)": null, "lattice_thermal_conductivity_at_300_K_by_Slack's_formula_in_W/(m_K)": null}, "notes_on_the_results": {"notes": ["Sound, from the elastic constants by VASP's revTPSS: there are no speeds to give.", "Stiffness: a strain of about 1% moves atoms by up to 0.22 Å, too far for the stresses to be taken as linear in it, so there are no reliable elastic constants. The crystal is very soft along that motion, or unstable. Atoms of the site P1 move furthest, one of them roughly along a, under the strain ε₂ = −1%, ε₅ = +1.5% (x along a and y in the plane of a and b).", "A linear fit to the stresses all the same gives, in GPa, C₁₁ = 129, C₁₂ = 31.1, C₁₃ = 54.1, C₃₃ = 107, C₄₄ = 36.0, C₆₆ = 26.4 (atoms relaxed under strains of about 1%, x along a and y in the plane of a and b). Hill's mean of those gives a bulk modulus of 71.5 GPa and a shear modulus of 33.8 GPa. These numbers may be far off, and don't count as results."]}, "run_times": {"this_calculation": ["The learned potential PET-OMat, finite-difference Hessian to precondition DFT's relaxation, 4 runs (40 atoms): 11 to 16 s each on 4 vCPUs (AMD EPYC), summing to 55 s.", "VASP, revTPSS relaxation in a fixed cell for the elastic constants, 4 runs (40 atoms, 245 k-points): from 54 min (3 steps) to 4.8 h (10 steps) on 32 vCPUs, summing to 10 h.", "Together these used 332 vCPU-hours."]}}